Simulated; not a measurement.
{"material": "amorphous Mg₀.₈Ti₀.₂O₀.₈₇N₀.₂₂ on GaN", "family": "amorphous insulators on GaN and silicon carbide", "design": {"channel": "GaN", "host": "Mg", "guest": "Ti", "share": 0.2, "nitrogen": 0.2}, "what": "one cell of amorphous Mg₀.₈Ti₀.₂O₀.₈₇N₀.₂₂", "formula": "Mg48Ti12N12O54", "method": "Quenched from the melt with the learned potential PET-MAD, which also gave the vibrations, and relaxed with its cell in r²SCAN (our DFT code). The gap with vibrations is from one snapshot, so its difference from the gap at rest is noisy. A gap is at Γ. It passes over one filled level for every 20 anions, and up to as many empty ones that are spread over fewer than ten atoms. The optical permittivity is from r²SCAN in VASP.", "check_against_measurements": {"summary": "Barriers for holes were compared with 18 photoemission values from three groups, mostly of simple oxides on GaN. A change of insulator within one group's values was 0.63 eV off, against 1.03 eV for predicting no change, but among the metal oxides alone it was hardly better than predicting no change. Barriers for electrons failed the same check (1.6 eV off, no better than no change), and oxynitrides, the interface's own dipole and the other properties are unchecked.", "properties": {"barrier for holes": {"bar": "missed, with an error in a change of 0.63 eV, where 0.5 was allowed and predicting no change gives 1.03", "least_change_taken_as_resolved": "0.65 eV"}}, "failed": {"barrier for electrons": "an error in a change of 1.63 eV, against a bar of 0.50 and 1.60 for predicting no change"}}, "known_limit": "Against 12 measured cases on GaN and SiC, ten of this method's conduction edges were within about 0.8 eV, as often high as low. MgO's was about 3 eV too low, and that of an oxide of Al and Ti 1.5 eV too high. So a change in the barrier for electrons between insulators was no better than predicting none.", "caveats": ["By our own rule, a cell is partly crystallised if its cations' strongest Bragg peak is over half a perfect crystal's. Glassy ones have 0.15 to 0.4 of it, and some lie between.", "The hybrid's gaps of these glasses can miss those of real films by about 2 eV either way. Silica's is 9.9 eV against a measured 8.9 (Afanas'ev and Stesmans, 2000), and MgO's barriers on GaN are 2.3 eV for holes and 0.1 for electrons, against a measured 1.2 and 2.8 (Supardan and colleagues, 2019)."], "quench_ps": 14.1, "partly_crystallised": false, "density_g_cm3": 3.107, "optical_permittivity_zz": 3.619, "gap_ev": {"r2scan": 3.244, "hse06": 4.14, "dielectric_dependent_pbe0": 5.095, "dielectric_dependent_pbe0_with_vibrations": 4.848}, "cations": {"Mg": {"anions_around": 4.562, "median_bond_angstrom": 2.045}, "Ti": {"anions_around": 5.0, "median_bond_angstrom": 1.927}}, "largest_force_left_ev_angstrom": 0.024, "structure_from_learned_potential": {"lattice_angstrom": [[11.426, 0.0, 0.0], [0.0, 11.426, 0.0], [0.0, 0.0, 11.426]], "sites_fractional": [["Mg", 0.9012, 0.397, 0.9151], ["Ti", 0.1777, 0.8562, 0.5246], ["Mg", 0.8317, 0.1349, 0.2873], ["O", 0.1846, 0.5669, 0.7667], ["O", 0.5178, 0.4064, 0.3927], ["O", 0.4946, 0.9784, 0.3333], ["Mg", 0.5149, 0.1285, 0.6474], ["O", 0.6264, 0.2691, 0.6227], ["N", 0.4447, 0.7171, 0.3188], ["O", 0.9771, 0.2454, 0.2402], ["Mg", 0.2289, 0.2078, 0.913], ["Mg", 0.3705, 0.6782, 0.1568], ["O", 0.0302, 0.4544, 0.3762], ["N", 0.1792, 0.076, 0.5082], ["Mg", 0.2276, 0.9898, 0.0693], ["Mg", 0.6169, 0.6758, 0.2476], ["Mg", 0.8014, 0.7315, 0.8585], ["O", 0.9108, 0.9996, 0.9747], ["Ti", 0.5618, 0.6133, 0.7372], ["O", 0.8132, 0.3803, 0.5114], ["Mg", 0.929, 0.7838, 0.6346], ["Mg", 0.0022, 0.0469, 0.4989], ["O", 0.9042, 0.1745, 0.5531], ["Mg", 0.4883, 0.5745, 0.4223], ["O", 0.8634, 0.2422, 0.0178], ["O", 0.1359, 0.1494, 0.0592], ["O", 0.6807, 0.5649, 0.6503], ["O", 0.514, 0.2118, 0.8091], ["Mg", 0.0845, 0.3165, 0.0821], ["O", 0.094, 0.7171, 0.9827], ["O", 0.0775, 0.3301, 0.6405], ["Mg", 0.6912, 0.421, 0.3922], ["O", 0.7764, 0.4049, 0.2406], ["Ti", 0.9806, 0.8445, 0.0019], ["O", 0.2448, 0.285, 0.3934], ["Mg", 0.0471, 0.6522, 0.8269], ["O", 0.7993, 0.83, 0.5221], ["N", 0.5935, 0.9258, 0.0106], ["O", 0.6571, 0.0525, 0.5632], ["O", 0.2215, 0.8472, 0.3662], ["O", 0.3144, 0.375, 0.6408], ["Mg", 0.5589, 0.8341, 0.3949], ["Mg", 0.4843, 0.2541, 0.9706], ["O", 0.2968, 0.6012, 0.0116], ["Ti", 0.744, 0.2209, 0.527], ["Mg", 0.3597, 0.8892, 0.2717], ["Mg", 0.0068, 0.1411, 0.9406], ["Mg", 0.261, 0.5577, 0.6051], ["N", 0.692, 0.2033, 0.3755], ["Mg", 0.7303, 0.8758, 0.1248], ["Mg", 0.7475, 0.6578, 0.5172], ["Mg", 0.9826, 0.3359, 0.4987], ["O", 0.2384, 0.0597, 0.2498], ["O", 0.2631, 0.1379, 0.7605], ["Ti", 0.2789, 0.1285, 0.4008], ["Ti", 0.5852, 0.5279, 0.9885], ["O", 0.767, 0.0437, 0.1577], ["O", 0.6318, 0.1924, 0.0371], ["Mg", 0.8548, 0.856, 0.3554], ["O", 0.1992, 0.6309, 0.2379], ["O", 0.3122, 0.3543, 0.895], ["Mg", 0.1365, 0.5834, 0.0871], ["Mg", 0.8716, 0.5895, 0.0406], ["O", 0.6276, 0.7033, 0.8618], ["O", 0.6998, 0.822, 0.284], ["O", 0.0115, 0.0864, 0.7769], ["Mg", 0.2534, 0.788, 0.9589], ["Mg", 0.3413, 0.4403, 0.0364], ["O", 0.9405, 0.0123, 0.3421], ["Mg", 0.0593, 0.0625, 0.2219], ["Mg", 0.3685, 0.0349, 0.8519], ["N", 0.9912, 0.4707, 0.1072], ["O", 0.4929, 0.9719, 0.7467], ["O", 0.2407, 0.3687, 0.1556], ["Ti", 0.9359, 0.4033, 0.2452], ["Mg", 0.5249, 0.0652, 0.1138], ["O", 0.9675, 0.7338, 0.3416], ["Mg", 0.6847, 0.2521, 0.785], ["O", 0.9, 0.5703, 0.8578], ["Mg", 0.3398, 0.595, 0.8395], ["Mg", 0.1658, 0.3971, 0.7784], ["N", 0.2856, 0.879, 0.641], ["Mg", 0.2796, 0.6782, 0.3834], ["Mg", 0.9582, 0.2332, 0.7141], ["Ti", 0.6816, 0.9015, 0.6075], ["O", 0.3384, 0.8462, 0.1021], ["Mg", 0.8828, 0.9798, 0.8025], ["O", 0.74, 0.4776, 0.9996], ["Mg", 0.3819, 0.356, 0.4829], ["Mg", 0.4271, 0.3529, 0.7634], ["O", 0.8327, 0.3372, 0.7699], ["Mg", 0.1561, 0.9952, 0.7407], ["N", 0.5151, 0.4067, 0.0756], ["Mg", 0.6309, 0.9786, 0.8462], ["O", 0.424, 0.1657, 0.4963], ["O", 0.3721, 0.1226, 0.0126], ["O", 0.0736, 0.9061, 0.1314], ["O", 0.4107, 0.6402, 0.6684], ["Mg", 0.2033, 0.4443, 0.3177], ["Ti", 0.4247, 0.8245, 0.6863], ["O", 0.2184, 0.9472, 0.9013], ["Mg", 0.7039, 0.3409, 0.0976], ["O", 0.0668, 0.309, 0.8993], ["O", 0.9589, 0.8092, 0.8107], ["O", 0.7489, 0.0998, 0.8444], ["N", 0.5078, 0.4989, 0.8374], ["Mg", 0.0996, 0.7841, 0.2539], ["O", 0.9079, 0.6194, 0.5872], ["O", 0.0368, 0.9036, 0.5901], ["O", 0.3141, 0.5186, 0.4404], ["Mg", 0.2155, 0.2236, 0.6187], ["O", 0.7476, 0.8795, 0.7552], ["O", 0.3983, 0.7688, 0.8575], ["Mg", 0.0143, 0.6169, 0.4504], ["Ti", 0.7743, 0.1119, 0.0126], ["Ti", 0.5357, 0.1321, 0.3709], ["O", 0.6615, 0.592, 0.3904], ["N", 0.5567, 0.8049, 0.577], ["Mg", 0.4851, 0.3559, 0.2393], ["Ti", 0.5229, 0.7841, 0.9751], ["Mg", 0.8321, 0.4821, 0.6735], ["Mg", 0.2955, 0.1992, 0.1613], ["N", 0.8493, 0.766, 0.04], ["O", 0.1625, 0.6875, 0.5233], ["N", 0.5481, 0.6649, 0.0823], ["N", 0.4578, 0.1863, 0.2438]]}, "structure_after_r2scan": {"lattice_angstrom": [[11.338, 0.026, 0.007], [0.026, 11.28, -0.106], [0.007, -0.106, 11.59]], "sites_fractional": [["Mg", 0.9028, 0.395, 0.9116], ["Ti", 0.1761, 0.8537, 0.5248], ["Mg", 0.8316, 0.1364, 0.2857], ["O", 0.1852, 0.5653, 0.7647], ["O", 0.52, 0.4053, 0.3931], ["O", 0.4584, 0.9847, 0.3667], ["Mg", 0.5167, 0.1258, 0.6437], ["O", 0.6264, 0.2698, 0.6295], ["N", 0.4412, 0.7165, 0.3186], ["O", 0.9748, 0.2472, 0.239], ["Mg", 0.2314, 0.2166, 0.9212], ["Mg", 0.3724, 0.6729, 0.1583], ["O", 0.0307, 0.4527, 0.3783], ["N", 0.1807, 0.0806, 0.5002], ["Mg", 0.236, 0.9961, 0.0652], ["Mg", 0.6163, 0.6807, 0.2533], ["Mg", 0.7993, 0.7279, 0.8584], ["O", 0.9122, 0.0008, 0.9752], ["Ti", 0.5631, 0.6119, 0.7461], ["O", 0.8139, 0.3835, 0.5152], ["Mg", 0.925, 0.7873, 0.6382], ["Mg", 0.0035, 0.0456, 0.4904], ["O", 0.9062, 0.173, 0.5518], ["Mg", 0.4877, 0.5756, 0.423], ["O", 0.8673, 0.2454, 0.0144], ["O", 0.1324, 0.1474, 0.0614], ["O", 0.6851, 0.5695, 0.6584], ["O", 0.508, 0.2027, 0.8067], ["Mg", 0.074, 0.3128, 0.0852], ["O", 0.0908, 0.7098, 0.9809], ["O", 0.0786, 0.3277, 0.6403], ["Mg", 0.6932, 0.4211, 0.3963], ["O", 0.7698, 0.4017, 0.2421], ["Ti", 0.9816, 0.8432, 0.0022], ["O", 0.2594, 0.274, 0.3609], ["Mg", 0.0464, 0.6501, 0.8233], ["O", 0.796, 0.8276, 0.5227], ["N", 0.5912, 0.9316, 0.0096], ["O", 0.6575, 0.0495, 0.5648], ["O", 0.2147, 0.8469, 0.3667], ["O", 0.3156, 0.3726, 0.6351], ["Mg", 0.545, 0.84, 0.4008], ["Mg", 0.4837, 0.2682, 0.9621], ["O", 0.2989, 0.6024, 0.0108], ["Ti", 0.7455, 0.2229, 0.5324], ["Mg", 0.3509, 0.89, 0.2677], ["Mg", 0.0102, 0.1404, 0.9375], ["Mg", 0.2616, 0.555, 0.604], ["N", 0.6951, 0.2008, 0.3837], ["Mg", 0.724, 0.8799, 0.1269], ["Mg", 0.7481, 0.6537, 0.5228], ["Mg", 0.983, 0.3368, 0.5008], ["O", 0.2462, 0.0511, 0.2423], ["O", 0.2584, 0.1425, 0.7652], ["Ti", 0.2892, 0.1144, 0.397], ["Ti", 0.5866, 0.5345, 0.9907], ["O", 0.7589, 0.0536, 0.1536], ["O", 0.6339, 0.2032, 0.0219], ["Mg", 0.848, 0.8549, 0.3584], ["O", 0.1987, 0.6317, 0.2345], ["O", 0.3178, 0.3622, 0.8893], ["Mg", 0.1374, 0.5776, 0.0867], ["Mg", 0.8736, 0.5923, 0.0396], ["O", 0.6247, 0.7033, 0.8694], ["O", 0.6889, 0.8363, 0.2873], ["O", 0.0115, 0.0824, 0.777], ["Mg", 0.2519, 0.7835, 0.958], ["Mg", 0.3406, 0.4408, 0.0374], ["O", 0.9406, 0.0098, 0.3357], ["Mg", 0.062, 0.0597, 0.2167], ["Mg", 0.3773, 0.0492, 0.8497], ["N", 0.986, 0.4727, 0.1139], ["O", 0.4945, 0.9674, 0.7455], ["O", 0.2318, 0.3738, 0.1466], ["Ti", 0.9317, 0.4068, 0.2484], ["Mg", 0.5292, 0.0813, 0.1], ["O", 0.9605, 0.7287, 0.342], ["Mg", 0.6836, 0.248, 0.7891], ["O", 0.8997, 0.5673, 0.8553], ["Mg", 0.3399, 0.5857, 0.8405], ["Mg", 0.1682, 0.3939, 0.7768], ["N", 0.2813, 0.8786, 0.6432], ["Mg", 0.2763, 0.6761, 0.3807], ["Mg", 0.96, 0.2277, 0.7105], ["Ti", 0.677, 0.8974, 0.6093], ["O", 0.3531, 0.8434, 0.0933], ["Mg", 0.8831, 0.9764, 0.805], ["O", 0.7417, 0.4829, 0.9996], ["Mg", 0.3787, 0.3531, 0.4746], ["Mg", 0.4314, 0.35, 0.7537], ["O", 0.8338, 0.332, 0.7691], ["Mg", 0.1599, 0.9927, 0.7494], ["N", 0.5149, 0.4144, 0.0782], ["Mg", 0.6317, 0.9688, 0.8457], ["O", 0.4254, 0.176, 0.497], ["O", 0.3724, 0.1352, 0.0131], ["O", 0.0784, 0.9007, 0.1294], ["O", 0.4123, 0.6336, 0.6713], ["Mg", 0.2025, 0.4411, 0.3127], ["Ti", 0.4208, 0.82, 0.6892], ["O", 0.2261, 0.9471, 0.9025], ["Mg", 0.7125, 0.3451, 0.0913], ["O", 0.0704, 0.3114, 0.9022], ["O", 0.9616, 0.8095, 0.8121], ["O", 0.7487, 0.0937, 0.8438], ["N", 0.5167, 0.4907, 0.84], ["Mg", 0.0922, 0.782, 0.2557], ["O", 0.9109, 0.6198, 0.592], ["O", 0.0338, 0.9037, 0.5842], ["O", 0.3111, 0.5153, 0.4374], ["Mg", 0.219, 0.2182, 0.6196], ["O", 0.749, 0.8712, 0.7531], ["O", 0.3983, 0.7634, 0.8562], ["Mg", 0.0125, 0.6171, 0.4533], ["Ti", 0.7763, 0.1135, 0.0085], ["Ti", 0.5374, 0.1336, 0.3736], ["O", 0.6629, 0.5948, 0.393], ["N", 0.551, 0.8016, 0.5771], ["Mg", 0.5045, 0.3552, 0.2382], ["Ti", 0.5085, 0.793, 0.988], ["Mg", 0.8353, 0.4837, 0.6815], ["Mg", 0.2966, 0.2087, 0.1779], ["N", 0.848, 0.7699, 0.0407], ["O", 0.163, 0.6856, 0.5222], ["N", 0.5533, 0.6739, 0.0868], ["N", 0.4725, 0.1829, 0.2413]]}, "run_times": ["r²SCAN and HSE06 on the channel's crystal in our DFT code (4 atoms): 11 s on 16 vCPUs (Intel Xeon).", "melt, quench and vibrations of the glass with PET-MAD, 6 runs (126 atoms): 1,205 to 3,466 s each on 4 vCPUs (AMD EPYC, Intel Xeon).", "r²SCAN relaxation of the glass in our DFT code, 6 runs (126 atoms): 212 to 1,013 s each on 16 vCPUs (AMD EPYC, Intel Xeon).", "levels of the glass in our DFT code, once with HSE06 and twice with dielectric-dependent PBE0, 6 runs (126 atoms): 487 to 698 s each on 16 vCPUs (AMD EPYC, Intel Xeon).", "melt and quench of the insulator on the channel with PET-MAD, 10 runs (312 atoms): 672 to 2,044 s each on 16 vCPUs (AMD EPYC, Intel Xeon).", "r²SCAN relaxation of the stack in our DFT code, 10 runs (402 atoms): 300 to 1,123 s each on 16 vCPUs (AMD EPYC, Intel Xeon)."]}